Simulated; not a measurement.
{"material": "HfNi₂Ga on H-terminated diamond(111)", "family": "contacts to diamond", "design": {"semiconductor": "diamond", "face": "(111)", "contact": "HfNi2Ga", "termination": "H"}, "name": "HfNi₂Ga on H-terminated diamond(111)", "semiconductor": "diamond", "semiconductor_face": "(111)", "contact": "HfNi2Ga", "contact_structure": "relaxed from COD 1523077", "contact_space_group": "Fm-3m", "spin": "none, so any magnetic order is left out", "terminating_element": "H", "segregated_element": null, "method": "Periodic cells of alternating semiconductor and contact, each with two interfaces and its own orientation of the contact, which takes the strain. The learned potential PET-MAD chose each cell's endings and arrangement. Our DFT code then relaxed all but the semiconductor's middle in r²SCAN (PAW, 480 eV). A barrier joins r²SCAN's Fermi level to the bulk's HSE06 band edges through the electrostatic potential in that middle, with spin–orbit coupling in the valence edge. It and the interface energy are means of the cell's two interfaces. The interface energy is against the bulk semiconductor and the strained contact, whose strain energy is the learned potential's, at the chemical potentials given, which are in the middle of any range that is left free, and against the pure element for any added atoms. That with no reservoir has each cell at the potentials that favour it least, of those that the two crystals allow. A relaxation has settled once its forces are under 0.12 eV/Å and the next step promises under 0.03 eV, or once they are under 0.35 eV/Å and two steps have gained under 0.03 eV.", "check_against_measurements": {"summary": "This method failed its comparison with measurements on such contacts. Against published hole barriers of 38 contacts on bare or terminated diamond, it was 0.62 eV off (root mean square), and 0.31 eV too high on average. The difference between two contacts or terminations was 0.66 eV off, which ties with the 0.67 eV of predicting none. Compounds and interface energies are unchecked. That comparison came before terminated faces were made to keep their order, and a rerun of most of those cases was no better. The calculated gap is 5.30 eV, against a measured 5.47 (as quoted by Baumann and Nemanich, Journal of Applied Physics 83, 2072, 1998). So these values are this method's, and aren't known to be a real contact's.", "properties": {}}, "notes": ["with one cell, the barrier is that of the arrangement found, and another search could give a different one", "every interface is clean and at 0 K; the search lets the outer 3 to 4 Å of each crystal mix, which for a reactive metal can take up most or all of the contact, as that may be only 11 Å thick", "the search is short and can miss the lowest arrangement, and the barriers have no image lowering or band bending", "the k-mesh is shifted to leave out the zone's centre, so states at a band's very edge aren't sampled; a negative barrier means that the Fermi level lies in the band, and its size is rough", "VASP supplied the band edges' small steps from the k-mesh to the true extrema, and the spin–orbit shift", "each face has one terminating atom for each of its outer atoms, and the search favoured arrangements that keep that layer on it under the contact"], "caution": "Some of these results are doubtful; see the notes after them.", "electron_barrier_eV": 4.83, "hole_barrier_eV": 0.47, "hse06_band_gap_eV": 5.3, "interface_energy_J_per_m2": 0.59, "interface_energy_with_no_reservoir_J_per_m2": 1.31, "values_are": "means over the cells", "cells_without_a_result": 0, "barrier_standard_error_eV": 0.14, "barrier_standard_error_is": "from the 0.14 eV by which such a contact's cells usually scatter", "chemical_potentials_against_the_elements_eV": {"C": 0.0, "Hf": -0.74, "Ni": -0.37, "Ga": -0.74}, "cells": [{"contact_face": "(111)", "contact_strains_percent": [2.4, 2.4], "area_angstrom2": 32.9, "formula": "C120H12Ga10Hf8Ni16", "electron_barrier_eV": 4.83, "hole_barrier_eV": 0.47, "interface_energy_J_per_m2": 0.59, "rough_electron_barriers_at_the_semiconductors_upper_and_lower_faces_from_the_field_in_its_middle_eV": [4.88, 4.77], "k_mesh": [6, 4, 1], "largest_force_eV_per_angstrom": 0.184, "relaxation_settled": true, "thickest_mixed_layer_angstrom": 0.0, "contact_atoms": 34, "contact_atoms_over_3.6_angstrom_from_the_semiconductors": 34, "structure_from_the_learned_potential": {"lattice_angstrom": [[0.0, 4.361, 0.0], [-7.553, 0.0, 0.0], [-0.003, -1.483, 39.62]], "species": ["Ni", "Ni", "Hf", "Hf", "Ni", "Ni", "Ga", "Ga", "H", "H", "H", "H", "H", "H", "C", "C", "C", "C", "C", "C", "C", "C", "C", "C", "C", "C", "C", "C", "C", "C", "C", "C", "C", "C", "C", "C", "C", "C", "C", "C", "C", "C", "C", "C", "C", "C", "C", "C", "C", "C", "C", "C", "C", "C", "C", "C", "C", "C", "C", "C", "C", "C", "C", "C", "C", "C", "C", "C", "C", "C", "C", "C", "C", "C", "C", "C", "C", "C", "C", "C", "C", "C", "C", "C", "C", "C", "C", "C", "C", "C", "C", "C", "C", "C", "C", "C", "C", "C", "C", "C", "C", "C", "C", "C", "C", "C", "C", "C", "C", "C", "C", "C", "C", "C", "C", "C", "C", "C", "C", "C", "C", "C", "C", "C", "C", "C", "C", "C", "C", "C", "C", "C", "C", "C", "H", "H", "H", "H", "H", "H", "Ga", "Ga", "Ni", "Ni", "Hf", "Hf", "Ni", "Ni", "Ga", "Ga", "Ni", "Ni", "Hf", "Hf", "Ni", "Ni", "Ga", "Ga", "Ni", "Ni", "Hf", "Hf", "Ni", "Ni", "Ga", "Ga"], "cartesian_positions_angstrom": [[-6.314, 2.225, -16.652], [-2.538, 0.043, -16.652], [-5.059, 0.047, -15.602], [-1.282, 2.227, -15.602], [-0.024, 0.048, -14.907], [-3.801, 2.229, -14.907], [-6.321, 2.228, -14.208], [-2.544, 0.047, -14.208], [-3.767, 2.185, -11.607], [-7.549, 0.006, -11.604], [-5.029, -0.004, -11.607], [-2.516, 0.015, -11.598], [-6.294, 2.186, -11.606], [-1.268, 2.187, -11.61], [-3.772, 2.183, -10.506], [-7.553, 0.001, -10.503], [-5.034, 4.361, -10.506], [-2.518, 0.002, -10.495], [-1.261, 2.179, -10.509], [-6.296, 2.183, -10.502], [-6.293, 0.727, -10.015], [-1.258, 0.729, -10.016], [-3.777, 0.731, -10.016], [-7.559, 2.906, -10.019], [-2.514, 2.908, -10.019], [-5.033, 2.906, -10.02], [-3.772, 0.728, -8.469], [-1.258, 0.727, -8.471], [-6.294, 0.73, -8.469], [-2.517, 2.908, -8.474], [0.002, 2.907, -8.475], [-5.036, 2.906, -8.475], [-0.001, 1.455, -7.958], [-2.514, 1.456, -7.956], [-5.034, 1.454, -7.959], [-3.778, 3.633, -7.958], [-6.293, 3.636, -7.959], [-1.256, 3.633, -7.959], [-2.518, 1.453, -6.415], [-5.04, 1.452, -6.42], [-7.55, 1.452, -6.419], [-3.778, 3.632, -6.417], [-1.259, 3.63, -6.419], [-6.296, 3.634, -6.419], [-3.781, 2.177, -5.906], [-1.256, 2.177, -5.905], [-6.295, 2.182, -5.902], [-5.037, -0.001, -5.903], [-2.518, -0.002, -5.905], [-7.555, 4.36, -5.906], [-1.26, 2.18, -4.365], [-3.773, 2.176, -4.366], [-6.291, 2.183, -4.361], [-7.551, 0.004, -4.366], [-2.517, 4.362, -4.365], [-5.033, 0.001, -4.363], [-3.774, 0.725, -3.849], [-5.029, 2.908, -3.852], [-1.259, 0.727, -3.85], [-2.518, 2.908, -3.851], [-6.291, 0.729, -3.851], [-7.554, 2.91, -3.853], [-3.777, 0.727, -2.313], [-5.036, 2.907, -2.313], [-1.259, 0.727, -2.313], [-2.518, 2.907, -2.313], [-6.294, 0.727, -2.313], [-7.553, 2.907, -2.313], [-2.518, 1.454, -1.799], [-3.777, 3.634, -1.799], [0.0, 1.454, -1.799], [-1.259, 3.634, -1.799], [-5.036, 1.454, -1.799], [-6.294, 3.634, -1.799], [-2.518, 1.454, -0.257], [-3.777, 3.634, -0.257], [0.0, 1.454, -0.257], [-1.259, 3.634, -0.257], [-5.036, 1.454, -0.257], [-6.294, 3.634, -0.257], [-1.259, 2.18, 0.257], [-2.518, 4.361, 0.257], [-6.294, 2.18, 0.257], [0.0, 4.361, 0.257], [-3.777, 2.18, 0.257], [-5.036, 4.361, 0.257], [-1.259, 2.18, 1.799], [-2.518, 4.361, 1.799], [-6.294, 2.18, 1.799], [0.0, 4.361, 1.799], [-3.777, 2.18, 1.799], [-5.036, 4.361, 1.799], [0.0, 2.907, 2.313], [-1.259, 0.727, 2.313], [-5.036, 2.907, 2.313], [-6.294, 0.727, 2.313], [-2.518, 2.907, 2.313], [-3.777, 0.727, 2.313], [-0.002, 2.908, 3.852], [-1.26, 0.726, 3.85], [-5.038, 2.908, 3.853], [-6.297, 0.728, 3.849], [-2.519, 2.906, 3.853], [-3.778, 0.725, 3.85], [-6.297, 3.636, 4.363], [-3.778, 3.634, 4.365], [-5.036, 1.452, 4.365], [-1.261, 3.635, 4.363], [-0.002, 1.454, 4.366], [-2.519, 1.45, 4.366], [-6.294, 3.633, 5.903], [-3.774, 3.633, 5.906], [-1.257, 3.628, 5.904], [-5.035, 1.454, 5.907], [-7.549, 1.455, 5.908], [-2.521, 1.456, 5.907], [-1.258, 2.175, 6.421], [-6.292, 2.182, 6.422], [-2.514, 0.0, 6.419], [-5.034, 4.36, 6.418], [-7.552, 4.361, 6.418], [-3.778, 2.181, 6.422], [-1.254, 2.18, 7.966], [-6.29, 2.181, 7.965], [-3.773, 2.18, 7.965], [-7.55, 0.006, 7.962], [-2.51, 4.355, 7.963], [-5.035, 4.358, 7.963], [-7.549, 2.912, 8.442], [-3.772, 0.722, 8.443], [-6.291, 0.728, 8.452], [-5.031, 2.906, 8.457], [-1.256, 0.727, 8.454], [-2.513, 2.903, 8.46], [-7.551, 2.908, 9.546], [-3.775, 0.717, 9.547], [-6.287, 0.726, 9.554], [-1.253, 0.727, 9.555], [-5.03, 2.9, 9.558], [-2.512, 2.908, 9.561], [-0.021, 2.927, 12.151], [-3.798, 0.747, 12.151], [-2.534, 2.922, 12.858], [-6.311, 0.742, 12.858], [-5.052, 2.922, 13.548], [-1.275, 0.742, 13.548], [-7.562, 2.92, 14.593], [-3.786, 0.738, 14.594], [-2.536, 2.92, 15.344], [-6.313, 0.74, 15.344], [-1.286, 0.74, 16.19], [-5.062, 2.921, 16.19], [-0.025, 2.921, 17.113], [-3.802, 0.741, 17.113], [-2.542, 2.924, 17.878], [-6.319, 0.743, 17.878], [-1.285, 0.743, 18.783], [-5.062, 2.923, 18.783], [-0.031, 2.927, 19.689], [-3.807, 0.747, 19.689], [-6.323, 0.744, 20.453], [-2.546, 2.925, 20.453], [-1.286, 0.747, 21.378], [-5.062, 2.926, 21.378], [-0.026, 2.923, 22.222], [-3.802, 0.742, 22.222]]}, "structure_relaxed_in_r2scan": {"lattice_angstrom": [[0.0, 4.361, 0.0], [-7.553, 0.0, 0.0], [-0.018, -1.507, 39.776]], "species": ["Ni", "Ni", "Hf", "Hf", "Ni", "Ni", "Ga", "Ga", "H", "H", "H", "H", "H", "H", "C", "C", "C", "C", "C", "C", "C", "C", "C", "C", "C", "C", "C", "C", "C", "C", "C", "C", "C", "C", "C", "C", "C", "C", "C", "C", "C", "C", "C", "C", "C", "C", "C", "C", "C", "C", "C", "C", "C", "C", "C", "C", "C", "C", "C", "C", "C", "C", "C", "C", "C", "C", "C", "C", "C", "C", "C", "C", "C", "C", "C", "C", "C", "C", "C", "C", "C", "C", "C", "C", "C", "C", "C", "C", "C", "C", "C", "C", "C", "C", "C", "C", "C", "C", "C", "C", "C", "C", "C", "C", "C", "C", "C", "C", "C", "C", "C", "C", "C", "C", "C", "C", "C", "C", "C", "C", "C", "C", "C", "C", "C", "C", "C", "C", "C", "C", "C", "C", "C", "C", "H", "H", "H", "H", "H", "H", "Ga", "Ga", "Ni", "Ni", "Hf", "Hf", "Ni", "Ni", "Ga", "Ga", "Ni", "Ni", "Hf", "Hf", "Ni", "Ni", "Ga", "Ga", "Ni", "Ni", "Hf", "Hf", "Ni", "Ni", "Ga", "Ga"], "cartesian_positions_angstrom": [[-6.349, 2.255, -16.722], [-2.572, 0.074, -16.722], [-5.092, 0.074, -15.737], [-1.315, 2.254, -15.737], [-0.05, 0.073, -15.125], [-3.827, 2.254, -15.125], [-6.344, 2.254, -14.33], [-2.567, 0.074, -14.33], [-3.772, 2.178, -11.612], [-7.556, 0.004, -11.618], [-5.029, 0.001, -11.619], [-2.52, -0.001, -11.615], [-6.291, 2.184, -11.613], [-1.266, 2.184, -11.614], [-3.775, 2.179, -10.51], [-7.555, 0.002, -10.516], [-5.034, 4.364, -10.517], [-2.517, 0.0, -10.508], [-1.26, 2.181, -10.512], [-6.293, 2.182, -10.506], [-6.295, 0.726, -10.027], [-1.259, 0.728, -10.024], [-3.775, 0.726, -10.024], [-7.554, 2.909, -10.026], [-2.518, 2.909, -10.026], [-5.033, 2.91, -10.027], [-3.776, 0.729, -8.476], [-1.258, 0.729, -8.477], [-6.293, 0.729, -8.479], [-2.518, 2.905, -8.477], [-0.001, 2.908, -8.479], [-5.033, 2.908, -8.479], [0.002, 1.455, -7.963], [-2.517, 1.453, -7.962], [-5.036, 1.455, -7.963], [-3.775, 3.636, -7.965], [-6.294, 3.635, -7.966], [-1.26, 3.636, -7.965], [-2.517, 1.452, -6.421], [-5.035, 1.454, -6.421], [-7.554, 1.454, -6.422], [-3.778, 3.635, -6.423], [-1.259, 3.636, -6.423], [-6.294, 3.635, -6.424], [-3.775, 2.181, -5.91], [-1.259, 2.183, -5.91], [-6.295, 2.182, -5.911], [-5.037, 0.001, -5.908], [-2.518, -0.002, -5.907], [-7.552, 4.362, -5.91], [-1.257, 2.181, -4.369], [-3.776, 2.181, -4.37], [-6.293, 2.181, -4.37], [-7.552, 0.002, -4.369], [-2.518, 4.362, -4.366], [-5.034, 0.002, -4.367], [-3.776, 0.729, -3.853], [-5.035, 2.908, -3.855], [-1.259, 0.728, -3.854], [-2.517, 2.907, -3.854], [-6.293, 0.728, -3.854], [-7.551, 2.909, -3.855], [-3.777, 0.727, -2.313], [-5.036, 2.907, -2.313], [-1.259, 0.727, -2.313], [-2.518, 2.907, -2.313], [-6.294, 0.727, -2.313], [-7.553, 2.907, -2.313], [-2.518, 1.454, -1.799], [-3.777, 3.634, -1.799], [0.0, 1.454, -1.799], [-1.259, 3.634, -1.799], [-5.036, 1.454, -1.799], [-6.294, 3.634, -1.799], [-2.518, 1.454, -0.257], [-3.777, 3.634, -0.257], [0.0, 1.454, -0.257], [-1.259, 3.634, -0.257], [-5.036, 1.454, -0.257], [-6.294, 3.634, -0.257], [-1.259, 2.18, 0.257], [-2.518, 4.361, 0.257], [-6.294, 2.18, 0.257], [0.0, 4.361, 0.257], [-3.777, 2.18, 0.257], [-5.036, 4.361, 0.257], [-1.259, 2.18, 1.799], [-2.518, 4.361, 1.799], [-6.294, 2.18, 1.799], [0.0, 4.361, 1.799], [-3.777, 2.18, 1.799], [-5.036, 4.361, 1.799], [0.0, 2.907, 2.313], [-1.259, 0.727, 2.313], [-5.036, 2.907, 2.313], [-6.294, 0.727, 2.313], [-2.518, 2.907, 2.313], [-3.777, 0.727, 2.313], [-0.002, 2.906, 3.855], [-1.26, 0.726, 3.854], [-5.036, 2.908, 3.854], [-6.295, 0.726, 3.853], [-2.519, 2.908, 3.855], [-3.775, 0.727, 3.853], [-6.296, 3.633, 4.367], [-3.778, 3.635, 4.367], [-5.036, 1.453, 4.367], [-1.26, 3.634, 4.367], [-0.0, 1.452, 4.368], [-2.517, 1.454, 4.368], [-6.291, 3.632, 5.908], [-3.776, 3.632, 5.908], [-1.26, 3.635, 5.908], [-5.037, 1.455, 5.907], [-7.553, 1.451, 5.908], [-2.517, 1.456, 5.909], [-1.256, 2.181, 6.421], [-6.296, 2.179, 6.421], [-2.519, 0.002, 6.422], [-5.034, 4.363, 6.421], [-7.551, 4.358, 6.42], [-3.778, 2.179, 6.422], [-1.258, 2.18, 7.97], [-6.29, 2.181, 7.97], [-3.773, 2.18, 7.97], [-7.551, 0.003, 7.968], [-2.513, 4.36, 7.969], [-5.034, 4.358, 7.969], [-7.552, 2.909, 8.445], [-3.774, 0.724, 8.449], [-6.291, 0.728, 8.455], [-5.031, 2.906, 8.461], [-1.256, 0.727, 8.46], [-2.515, 2.907, 8.462], [-7.551, 2.906, 9.552], [-3.774, 0.726, 9.556], [-6.291, 0.73, 9.556], [-1.254, 0.73, 9.562], [-5.033, 2.903, 9.563], [-2.514, 2.906, 9.564], [-0.011, 2.926, 12.198], [-3.788, 0.746, 12.198], [-2.528, 2.926, 12.994], [-6.304, 0.746, 12.994], [-5.039, 2.926, 13.604], [-1.262, 0.746, 13.604], [-7.56, 2.926, 14.588], [-3.783, 0.746, 14.588], [-2.496, 2.926, 15.415], [-6.273, 0.746, 15.415], [-1.206, 0.745, 16.26], [-4.983, 2.926, 16.26], [0.053, 2.926, 17.136], [-3.723, 0.745, 17.137], [-2.396, 2.926, 17.914], [-6.173, 0.745, 17.914], [-1.29, 0.746, 18.82], [-5.067, 2.926, 18.82], [-0.183, 2.926, 19.727], [-3.96, 0.746, 19.727], [-6.411, 0.746, 20.504], [-2.634, 2.927, 20.504], [-1.374, 0.746, 21.38], [-5.15, 2.926, 21.38], [-0.091, 2.927, 22.227], [-3.868, 0.747, 22.227]]}}], "notes_on_the_results": {"notes": ["at hole barriers under 0.59 eV the Fermi level is inside r²SCAN's own valence band, whose holes may hold the barrier up", "the search could add or remove atoms at the chemical potentials given, as if from a reservoir, and the interface energy includes what that gained; had the two crystals been their only source, with pure elements left over, the same cells would give 1.31 J/m², or less if those elements reacted in turn"]}, "run_times": ["structure search with the learned potential PET-MAD (166 atoms): 969 s on 16 vCPUs (Intel Xeon).", "r²SCAN relaxation in our DFT code (166 atoms): 274 s on 16 vCPUs (AMD EPYC).", "r²SCAN single point in our DFT code (166 atoms): 485 s on 16 vCPUs (AMD EPYC)."]}